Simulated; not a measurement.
{"formula": "H10B2N2", "space_group": "Pc", "property": "relaxed structure and formation energy", "method": {"name": "r²SCAN+rVV10", "program": "dft", "known_error": "On molecular and organic crystals with hydrogen in our tests, none with a Hubbard U, it put 14 formation energies 0.1 eV per atom below their measured enthalpies, and made volumes 5% too small, on average. Its competing phases and elements may have used any of our builds. Put on one zero, their energies agreed within 0.13 meV per atom in nine of ten, but about one magnetic run in fifty ended in another state."}, "notes": ["A learned potential took the relaxation's first steps, and DFT finished it. No distortion of lower symmetry was looked for, except any that an order of spins or orbitals brings, so the crystal may be unstable against one.", "The hull is built from a list of measured and predicted phases of these elements, in the same method. Most of those were relaxed by a learned potential and then loosely by DFT, which in a few left the potential's cell as it was.", "The formation energy leaves out zero-point energy, which matters with so much hydrogen, and in our tests those of compounds rich in N–H bonds lay 0.06 to 0.19 eV per atom below their measured enthalpies.", "The cohesive energy is relative to free atoms, and not to free molecules.", "A label such as N1 counts that element's sites, in the structure's order.", "Our list of phases has no other structure of this formula, so none was compared.", "In a crystal of molecules, the gap in r²SCAN+rVV10 was typically 35 to 45% narrower than by G₀W₀ in our tests."], "structure": {"cell": {"a": 7.271, "b": 4.363, "c": 7.452, "beta": 121.55}, "sites": [["N", "2a", 0, 0.2549, 0], ["N", "2a", 0.4086, 0.2564, 0.2734], ["H", "2a", 0.023, 0.1847, 0.8824], ["H", "2a", 0.1471, 0.2499, 0.3541], ["H", "2a", 0.1825, 0.1351, 0.7266], ["H", "2a", 0.4128, 0.4896, 0.2652], ["H", "2a", 0.4414, 0.1767, 0.164], ["H", "2a", 0.5704, 0.2559, 0.6325], ["H", "2a", 0.6054, 0.128, 1.0057], ["H", "2a", 0.7711, 0.2508, 0.5256], ["H", "2a", 0.8546, 0.1674, 0.967], ["H", "2a", 0.9817, 0.4871, 0.9885], ["B", "2a", 0.1851, 0.144, 0.2262], ["B", "2a", 0.6008, 0.1526, 0.4984]], "relaxed_in": "r²SCAN+rVV10", "before_relaxation": {"source": "a calculated one from the Materials Cloud three-dimensional crystals database, as copied in the data set Massive Atomic Diversity", "space_group": "Pc", "cell": {"a": 6.979, "b": 4.447, "c": 7.462, "beta": 118.21}, "sites": [["N", "2a", 0, 0.2483, 0], ["N", "2a", 0.4067, 0.2503, 0.2656], ["H", "2a", 0.035, 0.1787, 0.8861], ["H", "2a", 0.1271, 0.2448, 0.3425], ["H", "2a", 0.1742, 0.1347, 0.7183], ["H", "2a", 0.4133, 0.4815, 0.2565], ["H", "2a", 0.4495, 0.1671, 0.1594], ["H", "2a", 0.5468, 0.241, 0.6139], ["H", "2a", 0.5912, 0.1323, 0.9845], ["H", "2a", 0.7663, 0.2433, 0.5128], ["H", "2a", 0.8509, 0.154, 0.9693], ["H", "2a", 0.9774, 0.4782, 0.9881], ["B", "2a", 0.1763, 0.1421, 0.2176], ["B", "2a", 0.5878, 0.1457, 0.4813]]}}, "values": {"formation_energy_eV_per_atom": -0.356, "energy_above_hull_meV_per_atom": 50, "cohesive_energy_eV_per_atom": 3.61, "band_gap_eV": 6.53, "gap_is_direct": false, "least_direct_gap_eV": 6.54, "density_g_per_cm3": 0.98, "volume_Å3_per_atom": 7.19, "magnetic_order": "none", "dimensions_of_bonding": 0, "is_polar": true, "nearest_neighbours_Å": {"N–H": 1.02, "H–B": 1.21}, "neighbours": {"N1": "3 H (2 at 1.02 and 1 at 1.03 Å) and 1 B at 1.59 Å", "N2": "2 H at 1.02 Å (105° apart) and 2 B at 1.55 and 1.59 Å (B–N–B 113°)", "H1, H4, H5, H9 and H10": "1 N at 1.02 to 1.03 Å", "H2, H3, H6, H7 and H8": "1 B at 1.21 to 1.23 Å", "B1": "2 H at 1.21 and 1.22 Å (112° apart) and 2 N at 1.55 and 1.59 Å (N–B–N 111°)", "B2": "3 H (2 at 1.22 and 1 at 1.23 Å) and 1 N at 1.59 Å"}, "lowest_mixture_of_other_formulas": [{"formula": "H2", "space_group": "I4/mmm", "share_of_atoms": 0.714, "formation_energy_eV_per_atom": -0.004, "structure_is_from": "the Materials Project"}, {"formula": "BN", "space_group": "P6_3/mmc", "share_of_atoms": 0.286, "formation_energy_eV_per_atom": -1.409, "structure_is_from": "the Materials Project"}], "energy_above_that_mixture_meV_per_atom": 50}, "notes_on_the_results": {"notes": ["The strongest bonds, judged by their lengths, form separate H₁₀B₂N₂ groups, and the shortest contact between those is H–H at 1.99 Å. Between atoms other than H it is N–B at 3.35 Å.", "The formation energy is relative to N₂ molecules, H₂ molecules and α-rhombohedral B.", "No moments survive from a start with parallel spins.", "The band gap is indirect, from the zone-boundary point k = (0.5, 0, 0) to a point near k = (0.53, 0, −0.2). At their nearest, the two edges' k-points lie 0.18 Å⁻¹ apart. The least direct gap lies at the zone-boundary point k = (0.5, 0, 0). Here k is in the reciprocal axes of the conventional cell."]}, "run_times": {"relaxation_and_ground_state": ["The learned potential PET-MAD, first guess at the structure, which DFT may not use (28 atoms): 21 s on 4 vCPUs (AMD EPYC).", "r²SCAN+rVV10 single point (28 atoms, 48 k-points, spin-polarised): 8 s on 16 vCPUs (AMD EPYC).", "r²SCAN+rVV10 relaxation, 2 runs (28 atoms): 9 s (180 k-points, 2 steps) and 11 s (48 k-points, 9 steps) on 16 vCPUs (AMD EPYC).", "r²SCAN+rVV10 single point with band energies, 3 runs (28 atoms, 48 k-points): from 5 s (bands at 10 k-points) to 10 s (bands at 126 k-points) on 16 vCPUs (AMD EPYC), summing to 22 s.", "Together these used 15 vCPU-minutes."]}}